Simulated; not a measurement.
{"material": "amorphous Ga₀.₈Zn₀.₂O₁.₄ on GaN", "family": "amorphous insulators on GaN and silicon carbide", "design": {"channel": "GaN", "host": "Ga", "guest": "Zn", "share": 0.2, "nitrogen": 0}, "what": "one periodic stack of amorphous Ga₀.₈Zn₀.₂O₁.₄ and GaN(0001), with two interfaces", "formula": "Ga164Zn11H18N120O86", "method": "Quenched from the melt with the learned potential PET-MAD, and partly relaxed in r²SCAN with the channel's inner planes held. The barriers use this stack's line-up, HSE06 edges for the channel, and dielectric-dependent PBE0 edges for the vibrating glass. The channel is two mirrored halves, whose backs are capped with hydrogen and face each other across a gap.", "check_against_measurements": {"summary": "Barriers for holes were compared with 18 photoemission values from three groups, mostly of simple oxides on GaN. A change of insulator within one group's values was 0.63 eV off, against 1.03 eV for predicting no change, but among the metal oxides alone it was hardly better than predicting no change. Barriers for electrons failed the same check (1.6 eV off, no better than no change), and oxynitrides, the interface's own dipole and the other properties are unchecked.", "properties": {"barrier for holes": {"bar": "missed, with an error in a change of 0.63 eV, where 0.5 was allowed and predicting no change gives 1.03", "least_change_taken_as_resolved": "0.65 eV"}}, "failed": {"barrier for electrons": "an error in a change of 1.63 eV, against a bar of 0.50 and 1.60 for predicting no change"}}, "known_limit": "Against 12 measured cases on GaN and SiC, ten of this method's conduction edges were within about 0.8 eV, as often high as low. MgO's was about 3 eV too low, and that of an oxide of Al and Ti 1.5 eV too high. So a change in the barrier for electrons between insulators was no better than predicting none.", "caveats": ["By our own rule, a cell is partly crystallised if its cations' strongest Bragg peak is over half a perfect crystal's. Glassy ones have 0.15 to 0.4 of it, and some lie between.", "The hybrid's gaps of these glasses can miss those of real films by about 2 eV either way. Silica's is 9.9 eV against a measured 8.9 (Afanas'ev and Stesmans, 2000), and MgO's barriers on GaN are 2.3 eV for holes and 0.1 for electrons, against a measured 1.2 and 2.8 (Supardan and colleagues, 2019)."], "against_photoemission": "This very pair wasn't compared. In the check's Ga₂O₃ on GaN, the insulator's conduction edge over the channel's valence edge is 0.38 eV below one group's measured value, and the barrier for holes is within 0.1 eV of one group's measured value. This design may miss by another amount.", "quench_ps": 14.4, "partly_crystallised": false, "strongest_bragg_peak_of_the_cations": 0.246, "barriers_ev": {"electrons": 0.054, "holes": 1.433}, "r2scan_gap_at_one_k_point_ev": 1.684, "largest_force_left_ev_angstrom": 0.151, "structure_from_learned_potential": {"lattice_angstrom": [[9.567, 5.524, 0.0], [-9.567, 5.524, 0.0], [0.0, 0.0, 48.292]], "sites_fractional": [["Ga", 0.9912, 0.4953, 0.5818], ["Ga", 0.1657, 0.8323, 0.5806], ["Ga", 0.0032, 0.9993, 0.5812], ["Ga", 0.1604, 0.3309, 0.5825], ["Ga", 0.3238, 0.6572, 0.5815], ["Ga", 0.3336, 0.1681, 0.581], ["Ga", 0.4996, 0.4999, 0.5801], ["Ga", 0.6696, 0.834, 0.5784], ["Ga", 0.4926, 0.9916, 0.5814], ["Ga", 0.6618, 0.3321, 0.581], ["Ga", 0.8323, 0.6651, 0.5811], ["Ga", 0.8263, 0.1622, 0.581], ["N", 0.1594, 0.6629, 0.5677], ["N", 0.3318, 0.9988, 0.5677], ["N", 0.1673, 0.1687, 0.5679], ["N", 0.3283, 0.495, 0.5681], ["N", 0.4949, 0.8256, 0.568], ["N", 0.4974, 0.3325, 0.5671], ["N", 0.6678, 0.6665, 0.5669], ["N", 0.8375, 0.0022, 0.5671], ["N", 0.659, 0.1608, 0.5683], ["N", 0.8284, 0.4979, 0.5675], ["N", 0.9997, 0.8319, 0.5679], ["N", 0.9932, 0.33, 0.5681], ["Ga", 0.1654, 0.666, 0.5275], ["Ga", 0.3334, 0.0001, 0.5273], ["Ga", 0.167, 0.1675, 0.5277], ["Ga", 0.3324, 0.4991, 0.5277], ["Ga", 0.4987, 0.832, 0.5274], ["Ga", 0.4997, 0.333, 0.5272], ["Ga", 0.6671, 0.6663, 0.5269], ["Ga", 0.8349, 0.0011, 0.527], ["Ga", 0.6657, 0.1659, 0.5276], ["Ga", 0.833, 0.4998, 0.5274], ["Ga", 0.9999, 0.8332, 0.5274], ["Ga", 0.9994, 0.3331, 0.5277], ["N", 0.0, 0.5, 0.514], ["N", 0.1667, 0.8333, 0.514], ["N", 0.0, 0.0, 0.514], ["N", 0.1667, 0.3333, 0.514], ["N", 0.3333, 0.6667, 0.514], ["N", 0.3333, 0.1667, 0.514], ["N", 0.5, 0.5, 0.514], ["N", 0.6667, 0.8333, 0.514], ["N", 0.5, 0.0, 0.514], ["N", 0.6667, 0.3333, 0.514], ["N", 0.8333, 0.6667, 0.514], ["N", 0.8333, 0.1667, 0.514], ["Ga", 0.0, 0.5, 0.4734], ["Ga", 0.1667, 0.8333, 0.4734], ["Ga", 0.0, 0.0, 0.4734], ["Ga", 0.1667, 0.3333, 0.4734], ["Ga", 0.3333, 0.6667, 0.4734], ["Ga", 0.3333, 0.1667, 0.4734], ["Ga", 0.5, 0.5, 0.4734], ["Ga", 0.6667, 0.8333, 0.4734], ["Ga", 0.5, 0.0, 0.4734], ["Ga", 0.6667, 0.3333, 0.4734], ["Ga", 0.8333, 0.6667, 0.4734], ["Ga", 0.8333, 0.1667, 0.4734], ["N", 0.1667, 0.6667, 0.4602], ["N", 0.3333, 1.0, 0.4602], ["N", 0.1667, 0.1667, 0.4602], ["N", 0.3333, 0.5, 0.4602], ["N", 0.5, 0.8333, 0.4602], ["N", 0.5, 0.3333, 0.4602], ["N", 0.6667, 0.6667, 0.4602], ["N", 0.8333, 1.0, 0.4602], ["N", 0.6667, 0.1667, 0.4602], ["N", 0.8333, 0.5, 0.4602], ["N", 0.0, 0.8333, 0.4602], ["N", 1.0, 0.3333, 0.4602], ["Ga", 0.1667, 0.6667, 0.4197], ["Ga", 0.3333, 1.0, 0.4197], ["Ga", 0.1667, 0.1667, 0.4197], ["Ga", 0.3333, 0.5, 0.4197], ["Ga", 0.5, 0.8333, 0.4197], ["Ga", 0.5, 0.3333, 0.4197], ["Ga", 0.6667, 0.6667, 0.4197], ["Ga", 0.8333, 1.0, 0.4197], ["Ga", 0.6667, 0.1667, 0.4197], ["Ga", 0.8333, 0.5, 0.4197], ["Ga", 0.0, 0.8333, 0.4197], ["Ga", 1.0, 0.3333, 0.4197], ["N", 0.0, 0.5, 0.4064], ["N", 0.1667, 0.8333, 0.4064], ["N", 0.0, 0.0, 0.4064], ["N", 0.1667, 0.3333, 0.4064], ["N", 0.3333, 0.6667, 0.4064], ["N", 0.3333, 0.1667, 0.4064], ["N", 0.5, 0.5, 0.4064], ["N", 0.6667, 0.8333, 0.4064], ["N", 0.5, 0.0, 0.4064], ["N", 0.6667, 0.3333, 0.4064], ["N", 0.8333, 0.6667, 0.4064], ["N", 0.8333, 0.1667, 0.4064], ["Ga", 0.0, 0.5, 0.3659], ["Ga", 0.1667, 0.8333, 0.3659], ["Ga", 0.0, 0.0, 0.3659], ["Ga", 0.1667, 0.3333, 0.3659], ["Ga", 0.3333, 0.6667, 0.3659], ["Ga", 0.3333, 0.1667, 0.3659], ["Ga", 0.5, 0.5, 0.3659], ["Ga", 0.6667, 0.8333, 0.3659], ["Ga", 0.5, 0.0, 0.3659], ["Ga", 0.6667, 0.3333, 0.3659], ["Ga", 0.8333, 0.6667, 0.3659], ["Ga", 0.8333, 0.1667, 0.3659], ["N", 0.1667, 0.6667, 0.3526], ["N", 0.3333, 1.0, 0.3526], ["N", 0.1667, 0.1667, 0.3526], ["N", 0.3333, 0.5, 0.3526], ["N", 0.5, 0.8333, 0.3526], ["N", 0.5, 0.3333, 0.3526], ["N", 0.6667, 0.6667, 0.3526], ["N", 0.8333, 1.0, 0.3526], ["N", 0.6667, 0.1667, 0.3526], ["N", 0.8333, 0.5, 0.3526], ["N", 0.0, 0.8333, 0.3526], ["N", 1.0, 0.3333, 0.3526], ["H", 0.3333, 1.0, 0.3315], ["H", 0.1667, 0.1667, 0.3315], ["H", 0.3333, 0.5, 0.3315], ["H", 0.5, 0.8333, 0.3315], ["H", 0.6667, 0.6667, 0.3315], ["H", 0.6667, 0.1667, 0.3315], ["H", 0.8333, 0.5, 0.3315], ["H", 0.0, 0.8333, 0.3315], ["H", 1.0, 0.3333, 0.3315], ["Ga", 0.0023, 0.5018, 0.0015], ["Ga", 0.1724, 0.8355, 0.0001], ["Ga", 0.0012, 0.0027, 0.0005], ["Ga", 0.1729, 0.3373, 0.0009], ["Ga", 0.3349, 0.6631, 0.9973], ["Ga", 0.3317, 0.1672, 0.0017], ["Ga", 0.5039, 0.5064, 0.9986], ["Ga", 0.6736, 0.8413, 0.0008], ["Ga", 0.504, 0.0022, 0.9997], ["Ga", 0.6693, 0.3365, 0.0016], ["Ga", 0.8366, 0.6699, 0.0007], ["Ga", 0.8385, 0.1708, 0.0005], ["N", 0.1714, 0.667, 0.0131], ["N", 0.3376, 0.0022, 0.0133], ["N", 0.1677, 0.1676, 0.0143], ["N", 0.3395, 0.5043, 0.0136], ["N", 0.5004, 0.8337, 0.0117], ["N", 0.5011, 0.3372, 0.0124], ["N", 0.6707, 0.6708, 0.0131], ["N", 0.8377, 0.006, 0.0144], ["N", 0.6689, 0.1684, 0.0136], ["N", 0.8345, 0.5029, 0.014], ["N", 0.004, 0.8359, 0.013], ["N", 0.0054, 0.3372, 0.0136], ["Ga", 0.1681, 0.6667, 0.0534], ["Ga", 0.3339, 0.9999, 0.0538], ["Ga", 0.1665, 0.1668, 0.0541], ["Ga", 0.3346, 0.5013, 0.0535], ["Ga", 0.4993, 0.8327, 0.053], ["Ga", 0.5001, 0.3345, 0.0535], ["Ga", 0.6669, 0.6668, 0.0536], ["Ga", 0.8341, 0.0009, 0.0542], ["Ga", 0.6669, 0.1664, 0.0538], ["Ga", 0.8336, 0.5007, 0.0542], ["Ga", 0.0007, 0.8339, 0.0536], ["Ga", 0.0009, 0.3337, 0.0539], ["N", 0.0, 0.5, 0.067], ["N", 0.1667, 0.8333, 0.067], ["N", 0.0, 0.0, 0.067], ["N", 0.1667, 0.3333, 0.067], ["N", 0.3333, 0.6667, 0.067], ["N", 0.3333, 0.1667, 0.067], ["N", 0.5, 0.5, 0.067], ["N", 0.6667, 0.8333, 0.067], ["N", 0.5, 0.0, 0.067], ["N", 0.6667, 0.3333, 0.067], ["N", 0.8333, 0.6667, 0.067], ["N", 0.8333, 0.1667, 0.067], ["Ga", 0.0, 0.5, 0.1076], ["Ga", 0.1667, 0.8333, 0.1076], ["Ga", 0.0, 0.0, 0.1076], ["Ga", 0.1667, 0.3333, 0.1076], ["Ga", 0.3333, 0.6667, 0.1076], ["Ga", 0.3333, 0.1667, 0.1076], ["Ga", 0.5, 0.5, 0.1076], ["Ga", 0.6667, 0.8333, 0.1076], ["Ga", 0.5, 0.0, 0.1076], ["Ga", 0.6667, 0.3333, 0.1076], ["Ga", 0.8333, 0.6667, 0.1076], ["Ga", 0.8333, 0.1667, 0.1076], ["N", 0.1667, 0.6667, 0.1208], ["N", 0.3333, 1.0, 0.1208], ["N", 0.1667, 0.1667, 0.1208], ["N", 0.3333, 0.5, 0.1208], ["N", 0.5, 0.8333, 0.1208], ["N", 0.5, 0.3333, 0.1208], ["N", 0.6667, 0.6667, 0.1208], ["N", 0.8333, 1.0, 0.1208], ["N", 0.6667, 0.1667, 0.1208], ["N", 0.8333, 0.5, 0.1208], ["N", 0.0, 0.8333, 0.1208], ["N", 1.0, 0.3333, 0.1208], ["Ga", 0.1667, 0.6667, 0.1613], ["Ga", 0.3333, 1.0, 0.1613], ["Ga", 0.1667, 0.1667, 0.1613], ["Ga", 0.3333, 0.5, 0.1613], ["Ga", 0.5, 0.8333, 0.1613], ["Ga", 0.5, 0.3333, 0.1613], ["Ga", 0.6667, 0.6667, 0.1613], ["Ga", 0.8333, 1.0, 0.1613], ["Ga", 0.6667, 0.1667, 0.1613], ["Ga", 0.8333, 0.5, 0.1613], ["Ga", 0.0, 0.8333, 0.1613], ["Ga", 1.0, 0.3333, 0.1613], ["N", 0.0, 0.5, 0.1746], ["N", 0.1667, 0.8333, 0.1746], ["N", 0.0, 0.0, 0.1746], ["N", 0.1667, 0.3333, 0.1746], ["N", 0.3333, 0.6667, 0.1746], ["N", 0.3333, 0.1667, 0.1746], ["N", 0.5, 0.5, 0.1746], ["N", 0.6667, 0.8333, 0.1746], ["N", 0.5, 0.0, 0.1746], ["N", 0.6667, 0.3333, 0.1746], ["N", 0.8333, 0.6667, 0.1746], ["N", 0.8333, 0.1667, 0.1746], ["Ga", 0.0, 0.5, 0.2151], ["Ga", 0.1667, 0.8333, 0.2151], ["Ga", 0.0, 0.0, 0.2151], ["Ga", 0.1667, 0.3333, 0.2151], ["Ga", 0.3333, 0.6667, 0.2151], ["Ga", 0.3333, 0.1667, 0.2151], ["Ga", 0.5, 0.5, 0.2151], ["Ga", 0.6667, 0.8333, 0.2151], ["Ga", 0.5, 0.0, 0.2151], ["Ga", 0.6667, 0.3333, 0.2151], ["Ga", 0.8333, 0.6667, 0.2151], ["Ga", 0.8333, 0.1667, 0.2151], ["N", 0.1667, 0.6667, 0.2284], ["N", 0.3333, 1.0, 0.2284], ["N", 0.1667, 0.1667, 0.2284], ["N", 0.3333, 0.5, 0.2284], ["N", 0.5, 0.8333, 0.2284], ["N", 0.5, 0.3333, 0.2284], ["N", 0.6667, 0.6667, 0.2284], ["N", 0.8333, 1.0, 0.2284], ["N", 0.6667, 0.1667, 0.2284], ["N", 0.8333, 0.5, 0.2284], ["N", 0.0, 0.8333, 0.2284], ["N", 1.0, 0.3333, 0.2284], ["H", 0.3333, 1.0, 0.2495], ["H", 0.1667, 0.1667, 0.2495], ["H", 0.3333, 0.5, 0.2495], ["H", 0.5, 0.8333, 0.2495], ["H", 0.6667, 0.6667, 0.2495], ["H", 0.6667, 0.1667, 0.2495], ["H", 0.8333, 0.5, 0.2495], ["H", 0.0, 0.8333, 0.2495], ["H", 1.0, 0.3333, 0.2495], ["Ga", 0.1826, 0.1831, 0.9446], ["O", 0.8385, 0.3592, 0.8303], ["O", 0.5404, 0.5905, 0.7637], ["O", 0.4714, 0.836, 0.9121], ["O", 0.5739, 0.1872, 0.8099], ["Ga", 0.6777, 0.2848, 0.8884], ["O", 0.8129, 0.505, 0.666], ["O", 0.3505, 0.8095, 0.6746], ["O", 0.2132, 0.3422, 0.9642], ["O", 0.0304, 0.8449, 0.6639], ["Zn", 0.6625, 0.73, 0.7334], ["Ga", 0.4892, 0.1296, 0.7532], ["Ga", 0.0193, 0.8473, 0.7424], ["O", 0.1086, 0.3391, 0.8222], ["O", 0.3298, 0.2413, 0.8159], ["O", 0.3008, 0.0792, 0.6675], ["O", 0.9273, 0.0487, 0.6713], ["O", 0.8469, 0.37, 0.9102], ["Ga", 0.8855, 0.9906, 0.7794], ["O", 0.8278, 0.0768, 0.8069], ["Ga", 0.288, 0.3822, 0.8297], ["O", 0.4816, 0.6807, 0.713], ["O", 0.2869, 0.342, 0.8665], ["O", 0.9164, 0.6591, 0.8341], ["O", 0.0376, 0.0178, 0.619], ["O", 0.3382, 0.1604, 0.6192], ["O", 0.9098, 0.3637, 0.7675], ["Ga", 0.4931, 0.1861, 0.9489], ["O", 0.0998, 0.6383, 0.6587], ["O", 0.0477, 0.1529, 0.769], ["Ga", 0.2755, 0.0214, 0.7026], ["Zn", 0.8378, 0.2132, 0.7419], ["O", 0.551, 0.9207, 0.8161], ["O", 0.548, 0.1604, 0.9145], ["Ga", 0.7748, 0.485, 0.8381], ["O", 0.7347, 0.7087, 0.6701], ["Zn", 0.3772, 0.6054, 0.7773], ["O", 0.405, 0.7913, 0.7642], ["O", 0.6443, 0.4701, 0.8124], ["Zn", 0.6041, 0.6145, 0.8028], ["O", 0.6659, 0.3238, 0.9624], ["Ga", 0.897, 0.8719, 0.6818], ["O", 0.0585, 0.9771, 0.8281], ["O", 0.8311, 0.678, 0.6194], ["O", 0.8412, 0.6735, 0.9608], ["Ga", 0.1785, 0.6974, 0.6928], ["Ga", 0.9325, 0.8037, 0.8155], ["Zn", 0.0657, 0.3207, 0.7841], ["Ga", 0.5199, 0.052, 0.8364], ["O", 0.1967, 0.8392, 0.7171], ["O", 0.3098, 0.3602, 0.7298], ["O", 0.131, 0.3294, 0.6203], ["Ga", 0.8325, 0.329, 0.9477], ["O", 0.3281, 0.1576, 0.9625], ["Ga", 0.5745, 0.0082, 0.9267], ["O", 0.6593, 0.1356, 0.8661], ["O", 0.7113, 0.8605, 0.9636], ["Ga", 0.5784, 0.9303, 0.7758], ["O", 0.1693, 0.8118, 0.9627], ["O", 0.0151, 0.0288, 0.9628], ["Ga", 0.4936, 0.4351, 0.7412], ["O", 0.3317, 0.6385, 0.959], ["Ga", 0.2404, 0.0571, 0.829], ["O", 0.6157, 0.2102, 0.662], ["Ga", 0.6483, 0.9704, 0.6337], ["Zn", 0.2824, 0.5003, 0.7088], ["O", 0.2668, 0.6301, 0.6184], ["Ga", 0.9179, 0.1957, 0.6879], ["Zn", 0.4638, 0.4211, 0.8873], ["O", 0.9705, 0.2354, 0.8721], ["O", 0.1833, 0.8479, 0.6198], ["O", 0.1412, 0.5619, 0.7182], ["O", 0.6438, 0.1125, 0.763], ["Ga", 0.4984, 0.7695, 0.681], ["O", 0.9482, 0.8606, 0.7768], ["Ga", 0.1402, 0.1964, 0.7352], ["Ga", 0.5943, 0.0947, 0.6899], ["O", 0.7046, 0.8551, 0.6164], ["O", 0.6517, 0.3286, 0.6187], ["O", 0.0958, 0.6706, 0.9174], ["Ga", 0.7939, 0.3484, 0.6441], ["Zn", 0.9802, 0.1461, 0.6338], ["O", 0.521, 0.5182, 0.6173], ["Ga", 0.0027, 0.6733, 0.9483], ["O", 0.0683, 0.5322, 0.8644], ["O", 0.1854, 0.5056, 0.7713], ["Ga", 0.0581, 0.534, 0.7531], ["O", 0.9586, 0.479, 0.6199], ["Ga", 0.7959, 0.0941, 0.8792], ["O", 0.9373, 0.3199, 0.6606], ["Ga", 0.1456, 0.2874, 0.8936], ["Zn", 0.7671, 0.2396, 0.7977], ["Ga", 0.0001, 0.3761, 0.845], ["O", 0.7547, 0.0579, 0.9165], ["O", 0.5036, 0.6889, 0.6495], ["O", 0.4128, 0.5476, 0.8146], ["O", 0.5003, 0.5949, 0.9064], ["Ga", 0.1724, 0.9967, 0.6384], ["O", 0.0466, 0.1272, 0.9161], ["Zn", 0.2835, 0.7465, 0.9347], ["Ga", 0.6881, 0.6951, 0.9465], ["O", 0.2351, 0.4686, 0.6697], ["Ga", 0.3409, 0.4905, 0.9378], ["O", 0.5036, 0.2985, 0.7626], ["O", 0.845, 0.1844, 0.9627], ["O", 0.3481, 0.0076, 0.8473], ["O", 0.323, 0.3218, 0.9191], ["Ga", 0.2651, 0.8286, 0.7555], ["O", 0.1689, 0.4447, 0.9136], ["O", 0.3287, 0.0003, 0.77], ["O", 0.462, 0.0885, 0.7152], ["O", 0.5009, 0.0219, 0.9608], ["O", 0.7997, 0.135, 0.6197], ["Ga", 0.3045, 0.7919, 0.6364], ["O", 0.7666, 0.8164, 0.9164], ["O", 0.7619, 0.1737, 0.7068], ["Ga", 0.6671, 0.5193, 0.682], ["O", 0.0717, 0.7094, 0.7605], ["O", 0.645, 0.4105, 0.8709], ["O", 0.968, 0.4981, 0.9634], ["Ga", 0.8697, 0.0024, 0.9374], ["Ga", 0.6619, 0.6859, 0.6336], ["O", 0.0173, 0.2431, 0.72], ["O", 0.4779, 0.9435, 0.6199], ["O", 0.7147, 0.9007, 0.7601], ["Ga", 0.0489, 0.5044, 0.9004], ["Ga", 0.4877, 0.2507, 0.6439], ["O", 0.7005, 0.9076, 0.867], ["O", 0.8737, 0.8229, 0.7195], ["Ga", 0.5052, 0.3016, 0.8015], ["O", 0.5258, 0.5412, 0.9603], ["O", 0.4969, 0.3938, 0.6661], ["Ga", 0.1104, 0.469, 0.6422], ["Zn", 0.3856, 0.4782, 0.6484], ["O", 0.7525, 0.7919, 0.8157], ["O", 0.1516, 0.0386, 0.7268], ["Ga", 0.9498, 0.663, 0.646], ["Ga", 0.6003, 0.7822, 0.8978], ["O", 0.6452, 0.5257, 0.719], ["Ga", 0.711, 0.9206, 0.8286], ["O", 0.6256, 0.9596, 0.6722]]}, "structure_after_r2scan": {"lattice_angstrom": [[9.567, 5.524, 0.0], [-9.567, 5.524, 0.0], [0.0, 0.0, 48.292]], "sites_fractional": [["Ga", 0.9917, 0.4953, 0.5815], ["Ga", 0.1667, 0.8327, 0.5806], ["Ga", 0.0043, 0.9994, 0.5812], ["Ga", 0.1612, 0.3311, 0.5822], ["Ga", 0.325, 0.658, 0.5813], ["Ga", 0.3346, 0.1684, 0.5813], ["Ga", 0.5007, 0.5012, 0.5801], ["Ga", 0.6703, 0.8342, 0.5784], ["Ga", 0.4935, 0.992, 0.5814], ["Ga", 0.662, 0.3316, 0.5813], ["Ga", 0.8334, 0.6655, 0.5812], ["Ga", 0.8273, 0.1627, 0.5808], ["N", 0.1603, 0.6633, 0.5677], ["N", 0.3327, 0.9993, 0.5678], ["N", 0.1684, 0.1688, 0.5679], ["N", 0.3293, 0.4956, 0.5681], ["N", 0.496, 0.8263, 0.5679], ["N", 0.4983, 0.3332, 0.5674], ["N", 0.6692, 0.6672, 0.5668], ["N", 0.8386, 0.0024, 0.5671], ["N", 0.6598, 0.1612, 0.5683], ["N", 0.8284, 0.4976, 0.5676], ["N", 0.0007, 0.8321, 0.5679], ["N", 0.994, 0.3303, 0.5679], ["Ga", 0.1654, 0.6661, 0.5275], ["Ga", 0.3335, 0.0002, 0.5274], ["Ga", 0.1672, 0.1676, 0.5277], ["Ga", 0.3324, 0.4991, 0.5276], ["Ga", 0.4989, 0.8322, 0.5274], ["Ga", 0.4998, 0.3331, 0.5273], ["Ga", 0.6674, 0.6665, 0.5269], ["Ga", 0.8351, 0.0012, 0.527], ["Ga", 0.6657, 0.166, 0.5277], ["Ga", 0.8328, 0.4998, 0.5275], ["Ga", 0.0, 0.8332, 0.5274], ["Ga", 0.9994, 0.3331, 0.5276], ["N", 0.0, 0.5, 0.514], ["N", 0.1667, 0.8333, 0.514], ["N", 0.0, 0.0, 0.514], ["N", 0.1667, 0.3333, 0.514], ["N", 0.3333, 0.6667, 0.514], ["N", 0.3333, 0.1667, 0.514], ["N", 0.5, 0.5, 0.514], ["N", 0.6667, 0.8333, 0.514], ["N", 0.5, 0.0, 0.514], ["N", 0.6667, 0.3333, 0.514], ["N", 0.8333, 0.6667, 0.514], ["N", 0.8333, 0.1667, 0.514], ["Ga", 0.0, 0.5, 0.4734], ["Ga", 0.1667, 0.8333, 0.4734], ["Ga", 0.0, 0.0, 0.4734], ["Ga", 0.1667, 0.3333, 0.4734], ["Ga", 0.3333, 0.6667, 0.4734], ["Ga", 0.3333, 0.1667, 0.4734], ["Ga", 0.5, 0.5, 0.4734], ["Ga", 0.6667, 0.8333, 0.4734], ["Ga", 0.5, 0.0, 0.4734], ["Ga", 0.6667, 0.3333, 0.4734], ["Ga", 0.8333, 0.6667, 0.4734], ["Ga", 0.8333, 0.1667, 0.4734], ["N", 0.1667, 0.6667, 0.4602], ["N", 0.3333, 1.0, 0.4602], ["N", 0.1667, 0.1667, 0.4602], ["N", 0.3333, 0.5, 0.4602], ["N", 0.5, 0.8333, 0.4602], ["N", 0.5, 0.3333, 0.4602], ["N", 0.6667, 0.6667, 0.4602], ["N", 0.8333, 1.0, 0.4602], ["N", 0.6667, 0.1667, 0.4602], ["N", 0.8333, 0.5, 0.4602], ["N", 0.0, 0.8333, 0.4602], ["N", 1.0, 0.3333, 0.4602], ["Ga", 0.1667, 0.6667, 0.4197], ["Ga", 0.3333, 1.0, 0.4197], ["Ga", 0.1667, 0.1667, 0.4197], ["Ga", 0.3333, 0.5, 0.4197], ["Ga", 0.5, 0.8333, 0.4197], ["Ga", 0.5, 0.3333, 0.4197], ["Ga", 0.6667, 0.6667, 0.4197], ["Ga", 0.8333, 1.0, 0.4197], ["Ga", 0.6667, 0.1667, 0.4197], ["Ga", 0.8333, 0.5, 0.4197], ["Ga", 0.0, 0.8333, 0.4197], ["Ga", 1.0, 0.3333, 0.4197], ["N", 0.0, 0.5, 0.4064], ["N", 0.1667, 0.8333, 0.4064], ["N", 0.0, 0.0, 0.4064], ["N", 0.1667, 0.3333, 0.4064], ["N", 0.3333, 0.6667, 0.4064], ["N", 0.3333, 0.1667, 0.4064], ["N", 0.5, 0.5, 0.4064], ["N", 0.6667, 0.8333, 0.4064], ["N", 0.5, 0.0, 0.4064], ["N", 0.6667, 0.3333, 0.4064], ["N", 0.8333, 0.6667, 0.4064], ["N", 0.8333, 0.1667, 0.4064], ["Ga", 0.0, 0.5, 0.3659], ["Ga", 0.1667, 0.8333, 0.3659], ["Ga", 0.0, 0.0, 0.3659], ["Ga", 0.1667, 0.3333, 0.3659], ["Ga", 0.3333, 0.6667, 0.3659], ["Ga", 0.3333, 0.1667, 0.3659], ["Ga", 0.5, 0.5, 0.3659], ["Ga", 0.6667, 0.8333, 0.3659], ["Ga", 0.5, 0.0, 0.3659], ["Ga", 0.6667, 0.3333, 0.3659], ["Ga", 0.8333, 0.6667, 0.3659], ["Ga", 0.8333, 0.1667, 0.3659], ["N", 0.1667, 0.6667, 0.3526], ["N", 0.3333, 1.0, 0.3526], ["N", 0.1667, 0.1667, 0.3526], ["N", 0.3333, 0.5, 0.3526], ["N", 0.5, 0.8333, 0.3526], ["N", 0.5, 0.3333, 0.3526], ["N", 0.6667, 0.6667, 0.3526], ["N", 0.8333, 1.0, 0.3526], ["N", 0.6667, 0.1667, 0.3526], ["N", 0.8333, 0.5, 0.3526], ["N", 0.0, 0.8333, 0.3526], ["N", 1.0, 0.3333, 0.3526], ["H", 0.3333, 1.0, 0.3315], ["H", 0.1667, 0.1667, 0.3315], ["H", 0.3333, 0.5, 0.3315], ["H", 0.5, 0.8333, 0.3315], ["H", 0.6667, 0.6667, 0.3315], ["H", 0.6667, 0.1667, 0.3315], ["H", 0.8333, 0.5, 0.3315], ["H", 0.0, 0.8333, 0.3315], ["H", 1.0, 0.3333, 0.3315], ["Ga", 0.0017, 0.5013, 0.0012], ["Ga", 0.1719, 0.8359, 0.0004], ["Ga", 0.0028, 0.0036, 0.9987], ["Ga", 0.173, 0.3349, 0.001], ["Ga", 0.3343, 0.6636, 0.998], ["Ga", 0.3347, 0.1671, 0.0013], ["Ga", 0.5042, 0.5062, 0.9991], ["Ga", 0.6696, 0.8365, 0.0002], ["Ga", 0.502, 0.0012, 0.0012], ["Ga", 0.6684, 0.3364, 0.0018], ["Ga", 0.8366, 0.6689, 0.9994], ["Ga", 0.8324, 0.1683, 0.0006], ["N", 0.17, 0.6662, 0.0132], ["N", 0.3365, 0.0018, 0.0139], ["N", 0.1685, 0.1658, 0.0138], ["N", 0.3381, 0.5032, 0.0137], ["N", 0.4999, 0.8326, 0.0126], ["N", 0.5009, 0.3373, 0.0129], ["N", 0.6723, 0.6708, 0.013], ["N", 0.8369, 0.0037, 0.013], ["N", 0.6668, 0.1684, 0.0146], ["N", 0.835, 0.5032, 0.0139], ["N", 0.0027, 0.8363, 0.0124], ["N", 0.003, 0.334, 0.0126], ["Ga", 0.1678, 0.6666, 0.0535], ["Ga", 0.3337, 0.0001, 0.0541], ["Ga", 0.1665, 0.1661, 0.0539], ["Ga", 0.3344, 0.5012, 0.0536], ["Ga", 0.4994, 0.8325, 0.0534], ["Ga", 0.4999, 0.3344, 0.0537], ["Ga", 0.6676, 0.6671, 0.0535], ["Ga", 0.8342, 0.0005, 0.0535], ["Ga", 0.6666, 0.1666, 0.0544], ["Ga", 0.8336, 0.501, 0.0541], ["Ga", 0.0001, 0.8339, 0.0532], ["Ga", 0.0005, 0.3334, 0.0536], ["N", 0.0, 0.5, 0.067], ["N", 0.1667, 0.8333, 0.067], ["N", 0.0, 0.0, 0.067], ["N", 0.1667, 0.3333, 0.067], ["N", 0.3333, 0.6667, 0.067], ["N", 0.3333, 0.1667, 0.067], ["N", 0.5, 0.5, 0.067], ["N", 0.6667, 0.8333, 0.067], ["N", 0.5, 0.0, 0.067], ["N", 0.6667, 0.3333, 0.067], ["N", 0.8333, 0.6667, 0.067], ["N", 0.8333, 0.1667, 0.067], ["Ga", 0.0, 0.5, 0.1076], ["Ga", 0.1667, 0.8333, 0.1076], ["Ga", 0.0, 0.0, 0.1076], ["Ga", 0.1667, 0.3333, 0.1076], ["Ga", 0.3333, 0.6667, 0.1076], ["Ga", 0.3333, 0.1667, 0.1076], ["Ga", 0.5, 0.5, 0.1076], ["Ga", 0.6667, 0.8333, 0.1076], ["Ga", 0.5, 0.0, 0.1076], ["Ga", 0.6667, 0.3333, 0.1076], ["Ga", 0.8333, 0.6667, 0.1076], ["Ga", 0.8333, 0.1667, 0.1076], ["N", 0.1667, 0.6667, 0.1208], ["N", 0.3333, 1.0, 0.1208], ["N", 0.1667, 0.1667, 0.1208], ["N", 0.3333, 0.5, 0.1208], ["N", 0.5, 0.8333, 0.1208], ["N", 0.5, 0.3333, 0.1208], ["N", 0.6667, 0.6667, 0.1208], ["N", 0.8333, 1.0, 0.1208], ["N", 0.6667, 0.1667, 0.1208], ["N", 0.8333, 0.5, 0.1208], ["N", 0.0, 0.8333, 0.1208], ["N", 1.0, 0.3333, 0.1208], ["Ga", 0.1667, 0.6667, 0.1613], ["Ga", 0.3333, 1.0, 0.1613], ["Ga", 0.1667, 0.1667, 0.1613], ["Ga", 0.3333, 0.5, 0.1613], ["Ga", 0.5, 0.8333, 0.1613], ["Ga", 0.5, 0.3333, 0.1613], ["Ga", 0.6667, 0.6667, 0.1613], ["Ga", 0.8333, 1.0, 0.1613], ["Ga", 0.6667, 0.1667, 0.1613], ["Ga", 0.8333, 0.5, 0.1613], ["Ga", 0.0, 0.8333, 0.1613], ["Ga", 1.0, 0.3333, 0.1613], ["N", 0.0, 0.5, 0.1746], ["N", 0.1667, 0.8333, 0.1746], ["N", 0.0, 0.0, 0.1746], ["N", 0.1667, 0.3333, 0.1746], ["N", 0.3333, 0.6667, 0.1746], ["N", 0.3333, 0.1667, 0.1746], ["N", 0.5, 0.5, 0.1746], ["N", 0.6667, 0.8333, 0.1746], ["N", 0.5, 0.0, 0.1746], ["N", 0.6667, 0.3333, 0.1746], ["N", 0.8333, 0.6667, 0.1746], ["N", 0.8333, 0.1667, 0.1746], ["Ga", 0.0, 0.5, 0.2151], ["Ga", 0.1667, 0.8333, 0.2151], ["Ga", 0.0, 0.0, 0.2151], ["Ga", 0.1667, 0.3333, 0.2151], ["Ga", 0.3333, 0.6667, 0.2151], ["Ga", 0.3333, 0.1667, 0.2151], ["Ga", 0.5, 0.5, 0.2151], ["Ga", 0.6667, 0.8333, 0.2151], ["Ga", 0.5, 0.0, 0.2151], ["Ga", 0.6667, 0.3333, 0.2151], ["Ga", 0.8333, 0.6667, 0.2151], ["Ga", 0.8333, 0.1667, 0.2151], ["N", 0.1667, 0.6667, 0.2284], ["N", 0.3333, 1.0, 0.2284], ["N", 0.1667, 0.1667, 0.2284], ["N", 0.3333, 0.5, 0.2284], ["N", 0.5, 0.8333, 0.2284], ["N", 0.5, 0.3333, 0.2284], ["N", 0.6667, 0.6667, 0.2284], ["N", 0.8333, 1.0, 0.2284], ["N", 0.6667, 0.1667, 0.2284], ["N", 0.8333, 0.5, 0.2284], ["N", 0.0, 0.8333, 0.2284], ["N", 1.0, 0.3333, 0.2284], ["H", 0.3333, 1.0, 0.2495], ["H", 0.1667, 0.1667, 0.2495], ["H", 0.3333, 0.5, 0.2495], ["H", 0.5, 0.8333, 0.2495], ["H", 0.6667, 0.6667, 0.2495], ["H", 0.6667, 0.1667, 0.2495], ["H", 0.8333, 0.5, 0.2495], ["H", 0.0, 0.8333, 0.2495], ["H", 1.0, 0.3333, 0.2495], ["Ga", 0.2149, 0.1938, 0.9435], ["O", 0.8635, 0.3813, 0.8307], ["O", 0.5513, 0.5966, 0.7641], ["O", 0.5206, 0.8614, 0.9173], ["O", 0.5923, 0.2046, 0.8115], ["Ga", 0.6904, 0.2978, 0.8887], ["O", 0.817, 0.5067, 0.6658], ["O", 0.3544, 0.8104, 0.6746], ["O", 0.2162, 0.3376, 0.9644], ["O", 0.0358, 0.8481, 0.6647], ["Zn", 0.6732, 0.7415, 0.7339], ["Ga", 0.498, 0.1372, 0.754], ["Ga", 0.0257, 0.8534, 0.7439], ["O", 0.1283, 0.351, 0.8221], ["O", 0.347, 0.259, 0.8157], ["O", 0.3059, 0.0813, 0.6681], ["O", 0.926, 0.0435, 0.6711], ["O", 0.8644, 0.3805, 0.9099], ["Ga", 0.8867, 0.995, 0.781], ["O", 0.8446, 0.0937, 0.8086], ["Ga", 0.3109, 0.4032, 0.8298], ["O", 0.5065, 0.7126, 0.7157], ["O", 0.3193, 0.3696, 0.8668], ["O", 0.9325, 0.678, 0.8355], ["O", 0.0405, 0.0176, 0.619], ["O", 0.3407, 0.1598, 0.6195], ["O", 0.9163, 0.3676, 0.7677], ["Ga", 0.5039, 0.1717, 0.9479], ["O", 0.1035, 0.6425, 0.6583], ["O", 0.0143, 0.1601, 0.7628], ["Ga", 0.2857, 0.0228, 0.7032], ["Zn", 0.8455, 0.2038, 0.7448], ["O", 0.564, 0.9348, 0.8178], ["O", 0.5698, 0.1828, 0.9143], ["Ga", 0.7927, 0.502, 0.8386], ["O", 0.742, 0.7081, 0.6703], ["Zn", 0.3865, 0.6117, 0.7757], ["O", 0.4073, 0.797, 0.7664], ["O", 0.6619, 0.4872, 0.8128], ["Zn", 0.621, 0.6318, 0.8027], ["O", 0.6638, 0.3263, 0.9633], ["Ga", 0.9001, 0.8711, 0.6826], ["O", 0.0771, 0.9968, 0.8302], ["O", 0.8342, 0.6788, 0.6195], ["O", 0.8432, 0.6735, 0.9596], ["Ga", 0.1836, 0.6993, 0.6926], ["Ga", 0.9509, 0.8246, 0.8174], ["Zn", 0.0758, 0.3306, 0.7845], ["Ga", 0.5372, 0.0682, 0.8379], ["O", 0.2101, 0.8426, 0.7176], ["O", 0.3141, 0.3634, 0.7319], ["O", 0.1301, 0.3287, 0.62], ["Ga", 0.8246, 0.3339, 0.947], ["O", 0.3418, 0.1549, 0.9622], ["Ga", 0.6497, 0.9887, 0.9433], ["O", 0.6839, 0.1553, 0.8658], ["O", 0.685, 0.8527, 0.9621], ["Ga", 0.5797, 0.9354, 0.7773], ["O", 0.1741, 0.8179, 0.9631], ["O", 0.0308, 0.0376, 0.9608], ["Ga", 0.5007, 0.4421, 0.7413], ["O", 0.3305, 0.6423, 0.9597], ["Ga", 0.2591, 0.0781, 0.8304], ["O", 0.6226, 0.2193, 0.6644], ["Ga", 0.649, 0.9707, 0.6337], ["Zn", 0.23, 0.4556, 0.7076], ["O", 0.2704, 0.6311, 0.6183], ["Ga", 0.9206, 0.1928, 0.687], ["Zn", 0.4952, 0.4409, 0.889], ["O", 0.9946, 0.2487, 0.8728], ["O", 0.1856, 0.8493, 0.6198], ["O", 0.1257, 0.5569, 0.7173], ["O", 0.65, 0.1172, 0.7643], ["Ga", 0.5058, 0.7764, 0.6824], ["O", 0.9699, 0.8834, 0.7786], ["Ga", 0.1456, 0.1961, 0.7343], ["Ga", 0.6074, 0.1012, 0.6913], ["O", 0.7054, 0.8553, 0.6163], ["O", 0.6507, 0.3236, 0.6191], ["O", 0.1173, 0.6806, 0.9181], ["Ga", 0.7959, 0.3501, 0.6442], ["Zn", 0.9804, 0.1442, 0.6334], ["O", 0.5238, 0.5247, 0.6172], ["Ga", 0.0125, 0.6763, 0.9479], ["O", 0.1029, 0.5443, 0.8654], ["O", 0.1932, 0.5121, 0.7697], ["Ga", 0.0601, 0.5394, 0.7532], ["O", 0.9598, 0.4773, 0.6195], ["Ga", 0.8152, 0.1146, 0.8807], ["O", 0.9369, 0.3185, 0.6605], ["Ga", 0.1747, 0.3044, 0.8926], ["Zn", 0.7818, 0.2527, 0.799], ["Ga", 0.021, 0.3891, 0.8454], ["O", 0.8042, 0.0658, 0.9174], ["O", 0.5115, 0.6947, 0.651], ["O", 0.4295, 0.5683, 0.8142], ["O", 0.5571, 0.6219, 0.9086], ["Ga", 0.1762, 0.9982, 0.6387], ["O", 0.0995, 0.1299, 0.9116], ["Zn", 0.314, 0.7753, 0.9356], ["Ga", 0.6831, 0.6878, 0.9429], ["O", 0.2387, 0.4789, 0.6685], ["Ga", 0.3417, 0.4932, 0.9412], ["O", 0.516, 0.3075, 0.7631], ["O", 0.8023, 0.1702, 0.9628], ["O", 0.3666, 0.0291, 0.8486], ["O", 0.3503, 0.3463, 0.9199], ["Ga", 0.2712, 0.8362, 0.7563], ["O", 0.1854, 0.4502, 0.9146], ["O", 0.3369, 0.0086, 0.7708], ["O", 0.4722, 0.0942, 0.716], ["O", 0.5065, 0.0104, 0.9621], ["O", 0.8004, 0.1344, 0.6194], ["Ga", 0.3058, 0.7913, 0.6367], ["O", 0.8028, 0.8253, 0.9164], ["O", 0.7734, 0.1638, 0.7094], ["Ga", 0.6697, 0.5176, 0.682], ["O", 0.0763, 0.7171, 0.7609], ["O", 0.6662, 0.4301, 0.8712], ["O", 0.9697, 0.4972, 0.963], ["Ga", 0.9291, 0.0034, 0.9281], ["Ga", 0.6663, 0.6891, 0.6341], ["O", 0.0585, 0.2649, 0.7127], ["O", 0.4788, 0.9433, 0.6198], ["O", 0.7164, 0.9035, 0.763], ["Ga", 0.0687, 0.5142, 0.9012], ["Ga", 0.4884, 0.2483, 0.645], ["O", 0.725, 0.9271, 0.8678], ["O", 0.8808, 0.8281, 0.7208], ["Ga", 0.5242, 0.318, 0.8017], ["O", 0.5237, 0.5447, 0.9614], ["O", 0.4989, 0.396, 0.6658], ["Ga", 0.11, 0.4692, 0.6414], ["Zn", 0.3921, 0.4865, 0.6489], ["O", 0.77, 0.8109, 0.8161], ["O", 0.1601, 0.04, 0.7279], ["Ga", 0.9526, 0.667, 0.6466], ["Ga", 0.6354, 0.8083, 0.8981], ["O", 0.6505, 0.5242, 0.7189], ["Ga", 0.7253, 0.9371, 0.8297], ["O", 0.6307, 0.9669, 0.6719]]}, "definitions": "The barrier for holes is the channel's valence edge less the insulator's, and that for electrons is the insulator's conduction edge less the channel's. By our own rule, the glass's valence edge passes over one filled level for every 20 anions, which in oxides usually puts it 0.2 to 0.7 eV under the highest, and with nitrogen can put it further. Its conduction edge passes over up to as many empty levels that are spread over fewer than ten atoms.", "run_times": ["r²SCAN and HSE06 on the channel's crystal (4 atoms): 11 s on 16 vCPUs (Intel Xeon).", "melt, quench and vibrations of the glass with PET-MAD, 6 runs (132 atoms): 1,485 to 2,927 s each on 4 vCPUs (AMD EPYC, Intel Xeon).", "r²SCAN relaxation of the glass in the DFT code, 6 runs (132 atoms): 307 to 552 s each on 16 vCPUs (Intel Xeon).", "levels of the glass in the DFT code, once with HSE06 and twice with dielectric-dependent PBE0, 6 runs (132 atoms): 483 to 1,425 s each on 16 vCPUs (AMD EPYC, Intel Xeon).", "melt and quench of the insulator on the channel with PET-MAD, 10 runs (309 atoms): 1,252 to 4,178 s each on 16 vCPUs (AMD EPYC, Intel Xeon).", "r²SCAN relaxation of the stack in the DFT code, 10 runs (399 atoms): 304 to 793 s each on 16 vCPUs (AMD EPYC, Intel Xeon)."]}